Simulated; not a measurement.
{"formula": "Li2SrPuBr8", "space_group": "P-1", "property": "magnetic ordering temperature, exchange couplings and magnons", "method": {"name": "r²SCAN+U (U = 1 eV on Pu) fit to collinear orders' energies, with a classical Monte Carlo", "program": "The DFT code and UppASD 6.0.2", "known_error": "Our tests had too few crystals with such spins to give its error."}, "notes": ["These values belong to the calculated collinear order, which may well not be the real one, and another order would have others.", "The couplings are from the energies of collinear orders, with the relaxed crystal held. 14 runs were made, in cells of up to 24 atoms. The k-meshes have 12 to 18 points.", "The Curie–Weiss temperature is much rougher than an ordering temperature, and can have the wrong sign where couplings compete.", "With the same couplings, quantum spins S would have mean-field and Curie–Weiss temperatures (S + 1)/S times as large as these classical ones.", "With a U the couplings and magnons may still be too strong. Classical spins order too low, which can hide that in the temperature.", "The remaining notes are on the crystal's structure and ground state.", "r²SCAN+U can choose the wrong magnetic order, or give one to a crystal that really has none."], "caution": "Some of these results are doubtful; see the notes after them.", "structure": {"cell": {"a": 6.856, "b": 7.073, "c": 8.946, "alpha": 71.64, "beta": 88.95, "gamma": 79.06}, "sites": [["Li", "2i", 0.4606, 0.3547, 0.1734], ["Sr", "1a", 0, 0, 0], ["Pu", "1b", 0, 0, 0.5], ["Br", "2i", 0.1044, 0.2536, 0.2069], ["Br", "2i", 0.127, 0.2229, 0.6695], ["Br", "2i", 0.3673, 0.7529, 0.5543], ["Br", "2i", 0.4056, 0.7336, 0.0623]], "relaxed_in": "r²SCAN+U (U = 1 eV on Pu)", "starting_structure": "a calculated one from the Alexandria database"}, "values": {"curie_temperature_K": null}, "ground_state": {"method": "r²SCAN+U", "program": "dft", "energy_above_hull_meV_per_atom": 39, "magnetic_order": "ferromagnetic", "kind_of_order_is_decided_in_this_method": false}, "notes_on_the_results": {"notes": ["The fit is too poor for any of the figures below to be given as a value. Such a misfit comes from couplings of more than two spins, from orbitals that are filled differently in different orders, or from longer couplings than could be fitted.", "They are fitted to E = −Σ J e·e over pairs of unit vectors, so a positive J favours parallel spins. There are 4 couplings, out to 8.9 Å, which take in those of longer bonds. Of the couplings, 2 are too small to tell from none, and taken as none. The fit misses the energies by 0.02 meV per spin, where those energies span 0.26 meV per spin. The spins are Pu 4.0 μB, by the orders' net moments. Spin–orbit coupling is left out, and the functional describes the f moments of Pu badly, so what follows may be far from the truth.", "The chief couplings in meV, each with the first atom's number of such neighbours: Pu–Pu +0.07 (2 at 6.86 Å), −0.06 (2 at 8.87 Å).", "All of one atom's couplings add up to: Pu +0.01 meV.", "Cooled in UppASD, the model ends in a spiral or canted state, 0.12 meV per spin below this order. That gain is 95.9% of the cooled state's energy. In that state the Pu–Pu pairs at 8.87 Å that are parallel in this order have a mean cosine of −1.00.", "In a classical Monte Carlo (UppASD) the cooled state orders at 0.41 K, against 0.97 K in mean field. That state isn't the collinear order that was calculated. In one direction its order has next to no stiffness, since its layers or chains are hardly coupled or since couplings cancel, and a lone layer or chain of such spins never quite orders. So the Monte Carlo's figure is only an estimate: the temperature at which the order spreads across the finite sample that was simulated, or across one of its layers. Whether and where the real crystal orders would depend on its anisotropy and on quantum fluctuations, which are left out. The Curie–Weiss temperature is +0.04 K for these classical spins.", "The remaining notes are on the crystal's structure and ground state.", "The ground state's moments on plutonium are the spins alone, without the orbital moments that spin–orbit coupling brings. The real moments on plutonium, and their order, may be quite different, or they may vanish.", "The magnetic order is undecided, since the lowest states are too close to rank with confidence."]}, "run_times": {"this_property": ["r²SCAN+U single point, 14 runs (24 atoms, spin-polarised): from 22 s (12 k-points) to 95 s (18 k-points) on 16 vCPUs (Intel Xeon), summing to 12 min.", "UppASD, classical Heisenberg Monte Carlo temperature scan with the model's ground state (1 spin and 2 couplings per cell, supercells of some thousands of spins): 34 s on 16 vCPUs (AMD EPYC).", "Together these used 3.4 vCPU-hours."]}}